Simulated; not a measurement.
{"formula": "Ba7Ga4As9", "space_group": "Pmmn", "property": "orbital make-up of the electronic states", "method": {"name": "r²SCAN+rVV10, with Löwdin's projections of the states", "program": "our DFT code", "known_error": "In our tests on 61 crystals, our DFT code and VASP agreed within 0.05 eV on a centre and 1 point on a share nine times in ten, but another choice of orbitals often changes a share by 10 to 60% of itself, and typically moves a centre by 0.1 eV, or by 0.3 for an early metal's d and 0.7 for a metal's p."}, "notes": ["Our DFT code projects the states on free atoms' orbitals, made orthogonal by Löwdin's method, and our own script averages over energy, so counts and shares are approximate.", "A shell's centre is the mean energy of the middle 80% of its filled states, over all its element's atoms, and its marks are the means around their 10% and 90% points. Its count includes its share of the bonds, so a formally empty shell has one too.", "Energies are from the Fermi level, and states are counted down to −17 eV. A shell may have gaps between its marks, so its centre is a mean and needn't be a level. Weight in a distant band can pull a mark far out, and the centre too.", "Densities of states are of both spins, and are converged to about 5%, except beside narrow peaks and in dips. Those at the Fermi level are averaged over about 0.1 eV, so beside a steep edge they take in its tail.", "The rest of the states lies in shells that aren't named, such as most elements' outer s, or in no orbital, as between the atoms. Most metals' empty p shells aren't projected on, so their neighbours' counts and shares take in part of that weight.", "The empty d shell of Ba is projected on for the shares, and not for the counts.", "The d shell of Ba is wide enough to take in part of the neighbours' states, so its weight at the Fermi level can be too high.", "These states are calculated without spin–orbit coupling, which would split Ba 5p."], "values": {"filled_shells": {"Ba 5p": {"electrons_per_atom": 6.0, "centre_eV": -13.46, "lower_mark_eV": -13.8, "upper_mark_eV": -12.6}, "Ga 4s": {"electrons_per_atom": 1.1, "centre_eV": -7.1, "lower_mark_eV": -11.7, "upper_mark_eV": -4.3}, "Ga 4p": {"electrons_per_atom": 2.0, "centre_eV": null, "lower_mark_eV": null, "upper_mark_eV": -1.6}, "As 4s": {"electrons_per_atom": 1.7, "centre_eV": -10.03, "lower_mark_eV": -12.0, "upper_mark_eV": -6.3}, "As 4p": {"electrons_per_atom": 4.3, "centre_eV": -1.89, "lower_mark_eV": -4.9, "upper_mark_eV": -0.7}}, "states_at_the_fermi_level_per_eV_per_atom": 0.033, "mean_states_per_eV_per_atom_in_ranges_from_the_fermi_level": {"−1.5 to 0 eV": 0.68, "−0.3 to 0 eV": 0.056, "0 to 0.3 eV": 0.033, "0 to 1.5 eV": 0.11}, "shares_at_the_fermi_level_percent": {"As 4p": 77, "Ga 4p": 8, "Ba 5d": 6, "As 4s": 4, "Ga 4s": 1, "the rest": 4}, "states_at_the_fermi_level_per_eV_per_atom_of_its_element": {"Ba 5d": 0.005, "Ga 4s": 0.002, "Ga 4p": 0.013, "As 4s": 0.003, "As 4p": 0.056}}, "structure": {"origin_choice": 2, "cell": {"a": 10.184, "b": 16.984, "c": 6.784}, "sites": [["Ba", "2a", 0.25, 0.25, 0.0935], ["Ba", "4e", 0.25, 0.535, 0.0474], ["Ba", "8g", 0.0263, 0.6253, 0.5545], ["Ga", "4e", 0.25, 0.1255, 0.7349], ["Ga", "4f", 0.5731, 0.25, 0.9306], ["As", "2a", 0.25, 0.25, 0.5474], ["As", "2b", 0.25, 0.75, 0.3339], ["As", "2b", 0.25, 0.75, 0.804], ["As", "4e", 0.25, 0.0119, 0.5192], ["As", "8g", 0.0413, 0.1209, 0.9415]], "relaxed_in": "r²SCAN+rVV10", "starting_structure": "a calculated one from the Materials Project"}, "ground_state": {"method": "r²SCAN+rVV10", "program": "our DFT code", "energy_above_hull_meV_per_atom": 0, "magnetic_order": "none"}, "notes_on_the_results": {"notes": ["Part of Ga 4p lies far down, among the s bands, which pull its lower mark down to −11.5 eV, and can pull its centre too, which comes out at −4.87 eV, so neither is given as a value.", "Within 1.5 eV of the Fermi level the density of states, per eV and atom and averaged over about 0.1 eV, is highest (1.04) at −1.00 eV. It stays above half of that from −2.33 to −0.48 eV, which reaches beyond those 1.5 eV. Within 1.5 eV of the Fermi level it is lowest (0.033) at +0.05 eV."]}, "run_times": {"this_property": ["Our DFT code, r²SCAN+rVV10 single point with density of states, 2 runs (40 atoms, 72 k-points, 280-point k-mesh for the density of states): 8.5 to 9.6 min each on 16 vCPUs (AMD EPYC).", "Of these, the runs added for the analysis of the shells (methods run: r²SCAN+rVV10) used 2.6 vCPU-hours.", "Of these, the runs added for the analysis of the Fermi level (methods run: r²SCAN+rVV10) used 2.3 vCPU-hours.", "A calculation may also rest on runs that weren't added for it."]}}